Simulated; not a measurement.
{"formula": "LiV4O10", "space_group": "P1", "property": "Bader charges", "method": {"name": "r²SCAN+U (U = 1 eV on V), with Bader's analysis of the density", "program": "our DFT code", "known_error": "In our tests on over 100 crystals, our DFT code's and VASP's mean charges of an element differed by 0.01 e in the median, and by about 0.3 e at most, in perchlorates, where our DFT code's match a calculation with all the electrons."}, "notes": ["Sites are numbered by element in the order of the structure's list, and are given only where an element's atoms differ by 0.05 e or more.", "A Bader charge is not an oxidation state: in a salt it's usually smaller, and in an alloy it also counts how the atoms share the space.", "Our own script averages the atoms' charges, and gives any maximum of the density on a bond between two like atoms of a non-metal or metalloid to those atoms.", "The remaining notes are on the crystal's structure and ground state.", "r²SCAN+U can choose the wrong magnetic order, or give one to a crystal that really has none.", "A U can give moments to a compound with one d electron that really has none, as it does the metal SrVO₃, and VO₂, whose ions really pair."], "caution": "The crystal's structure or ground state is in some doubt; see the notes after the results.", "structure": {"cell": {"a": 5.608, "b": 6.65, "c": 7.168, "alpha": 78.68, "beta": 54.94, "gamma": 73.75}, "sites": [["Li", "1a", 0, 0, 0], ["V", "1a", 0.3613, 0.2449, 0.4671], ["V", "1a", 0.5949, 0.6916, 0.584], ["V", "1a", 0.717, 0.1366, 0.682], ["V", "1a", 1.2488, 0.7918, 0.3688], ["O", "1a", 0.254, 0.5166, 0.4247], ["O", "1a", 0.245, 0.7586, 0.7783], ["O", "1a", 0.3274, 0.1839, 0.7245], ["O", "1a", 0.6096, 0.7613, 0.3252], ["O", "1a", 0.7148, 0.1753, 0.2849], ["O", "1a", 0.711, 0.4306, 0.6027], ["O", "1a", 0.8172, 0.8434, 0.5878], ["O", "1a", 0.6883, 0.1089, 0.9194], ["O", "1a", 1.1552, 0.0853, 0.458], ["O", "1a", 1.2808, 0.8384, 0.1311]], "relaxed_in": "r²SCAN+U (U = 1 eV on V)", "starting_structure": "a calculated one from the Materials Project"}, "values": {"mean_charges_e": {"Li": 0.92, "V": 2.25, "O": -0.99}, "charges_of_unlike_sites_e": {"V1": 2.28, "V2": 2.28, "V3": 2.13, "V4": 2.32, "O1": -1.05, "O2": -0.9, "O3": -1.07, "O4": -1.03, "O5": -0.9, "O6": -1.04, "O7": -1.16, "O8": -0.87, "O9": -1.15, "O10": -0.78}, "mean_basin_volumes_Å3": {"Li": 3.4, "V": 7.5, "O": 15.9}}, "ground_state": {"method": "r²SCAN+U", "program": "our DFT code", "energy_above_hull_meV_per_atom": 50, "magnetic_order": "antiferromagnetic", "kind_of_order_is_decided_in_this_method": false}, "notes_on_the_results": {"notes": ["The basins leave out 9% of the cell, where the density is under 0.001 electrons per bohr³.", "The remaining notes are on the crystal's structure and ground state.", "The crystal's relaxation moved far from the starting structure.", "The magnetic order is undecided, since the lowest states are too close to rank with confidence.", "The gap depends on the order: in r²SCAN+U and on the same k-points, another state, with a net moment of 1.0 μB per formula unit, has a gap that is 0.11 eV narrower."]}, "run_times": {"this_property": ["Our DFT code, r²SCAN+U single point with Bader charges (30 atoms, 112 k-points, spin-polarised): 2.2 min on 16 vCPUs (Intel Xeon)."]}}